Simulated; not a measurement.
{"molecule": "Cp", "what": "The cross section and rate for the ionisation of cyclopentadienyl radical by electrons, with its polarisability, in the gas", "formula": "C5H5", "smiles": "[CH]1C=CC=C1", "about": "Each species is calculated as one molecule in vacuum, in its lowest form found. Molecules are chosen to fill series, and some have never been made.", "series": ["The ions of hydrocarbon radicals, in the gas"], "method": {"structure": "The lowest form found of the neutral, a doublet, from starts that the learned potential OrbMol-v2 proposed. It was relaxed in ωB97X-D3(BJ), in PySCF.", "cross_section": "The binary-encounter-Bethe (BEB) model of Kim and Rudd (Phys. Rev. A 50, 3954), a formula with no fitted constant, on the binding and kinetic energies of Hartree–Fock orbitals from PySCF 2.15.1. Those are in def2-TZVP. The level with the largest share (99%) of the orbital that ωB97X-D3(BJ)'s ion lacks is moved to ωB97M-V's vertical ionisation energy, as is any that lies above that, and the others keep Hartree–Fock's energies, which are often too deep. The rates depend strongly on those levels, so they're rougher than the peak. It's the total over all the ions that a collision gives, but leaves out excitation followed by autoionisation. Orbitals of like energies are listed together.", "on_G₀W₀'s_levels": "The same sum, on ωB97X-D3(BJ)'s orbitals in that basis, with their binding energies from PySCF's G₀W₀ (density-fitted, by analytic continuation), and with no level moved. Each estimates a band of the photoelectron spectrum, without spin–orbit coupling, though beyond about 20 eV a real band often breaks up into satellites. Levels that DFT puts deeper than 40 eV only keep DFT's energies, and are marked so. A level's make-up is Löwdin's, in the free atoms' orbitals. Each spin has levels of its own, which only roughly stand for the ion's multiplets.", "dipole_and_polarisability": "ωB97M-V without its VV10 term, in PySCF, with all electrons in x2c-TZVPPall and diffuse functions. The polarisability is the electronic part alone, from the dipole in small static fields."}, "checks_against_measurements": ["On 13 measured peak cross sections of main-group molecules (etchants, CO2 and halides of Si, Ga, Ge and Sn), BEB on Hartree–Fock's levels is off by a mean of 1.54 Å² (20.6%), and it misses the limits that were set beforehand (20% in values, 50% in their differences, and 85% of those with the right sign). Its mean signed error is -9.8%, and its largest is 3.71 Å². Its differences between related molecules are 38% off, and 10 of the 11 that are clearly not zero have the right sign. On those 13, BEB on G₀W₀'s levels is off by 22.7%, and misses the limits too. On 7 more (alcohols, oxides of nitrogen and C2H2), which are too few to judge, the two are off by 12.5% and 20.6%, or 16.1% and 19.5% with a rough value for SiMe4.", "The rates, and the cross sections away from the peak, aren't checked.", "On 240 measured photoelectron bands up to 20 eV, of 50 small closed-shell molecules with no metal (matched in order), G₀W₀ is off by a mean of 0.24 eV (1.6%) and at most 1.0 eV, which passes the limit of 3% that was set beforehand. On 58 measured first bands of closed shells, many with heavy atoms, G₀W₀ is off by a mean of 0.15 eV (1.3%) and at most 0.5 eV, which passes the limit of 3% that was set beforehand. Radicals' aren't checked.", "On 16 measured polarisabilities (of hydrides, halides, three metallocenes and OsO4), ωB97M-V is off by a mean of 0.31 Å³ (3.6%), which passes the limit of 6% that was set beforehand, as do its trends. It had no case like this one, so this counts as unchecked."], "vertical_ionisation_energy_eV": {"ωB97M-V": 8.44, "PBE0-D3(BJ)": 8.37, "r²SCAN-D4": 8.32, "B2GP-PLYP-D3(BJ)": 8.31, "CCSD(T)": 8.53}, "Hartree–Fock_orbitals_[binding_eV,kinetic_eV,electrons]": [[8.4, 30.2, 1, "moved to the ionisation energy"], [8.8, 30.0, 1, "moved to the ionisation energy"], [9.6, 31.2, 1], [12.5, 24.1, 1], [14.2, 36.5, 4], [14.6, 25.1, 1], [14.6, 36.3, 2], [15.3, 35.1, 2], [19.1, 26.4, 2], [20.0, 35.6, 4], [24.7, 40.1, 1], [26.3, 42.4, 3], [31.5, 39.0, 2], [305.5, 435.9, 10]], "BEB_cross_section_Å²": {"10 eV": 0.353, "12 eV": 0.911, "15 eV": 1.84, "20 eV": 3.98, "30 eV": 7.34, "50 eV": 10.2, "70 eV": 10.8, "100 eV": 10.5, "200 eV": 8.29, "500 eV": 4.85, "1000 eV": 2.94}, "its_peak": {"eV": 74, "Å²": 10.8}, "BEB_rate_coefficient_for_Maxwellian_electrons_m³_per_s": {"kT = 2 eV": {"value": 4.6e-16, "with_the_methods'_highest_and_lowest_ionisation_energies": [4.4e-16, 4.8e-16]}, "kT = 3 eV": {"value": 2.9e-15, "with_the_methods'_highest_and_lowest_ionisation_energies": [2.8e-15, 3e-15]}, "kT = 5 eV": {"value": 1.6e-14, "with_the_methods'_highest_and_lowest_ionisation_energies": [1.6e-14, 1.6e-14]}, "kT = 10 eV": {"value": 7.6e-14, "with_the_methods'_highest_and_lowest_ionisation_energies": [7.6e-14, 7.7e-14]}}, "on_G₀W₀'s_levels": {"G₀W₀_levels_[binding_eV,kinetic_eV,electrons,make-up]": [[8.6, 31.4, 2, "99% C 2p"], [8.8, 32.2, 1, "99% C 2p"], [12.2, 24.9, 1, "95% C 2p"], [13.2, 25.8, 1, "94% C 2p"], [13.2, 37.0, 3, "77% C 2p"], [13.5, 37.4, 2, "76% C 2p, 21% H 1s"], [13.7, 37.3, 1, "73% C 2p, 23% H 1s"], [14.1, 36.1, 2, "71% C 2p, 26% H 1s"], [17.6, 26.9, 2, "57% C 2p, 30% H 1s"], [18.2, 36.5, 4, "48% C 2p, 24% C 2s"], [22.1, 41.2, 1, "53% C 2s, 30% C 2p"], [22.8, 43.0, 3, "56% C 2s, 29% C 2p"], [26.9, 39.6, 2, "66% C 2s, 24% C 2p"], [279.7, 435.4, 10, "99% C 1s", "DFT's"]], "BEB_cross_section_Å²": {"10 eV": 0.388, "12 eV": 0.955, "15 eV": 2.2, "20 eV": 4.71, "30 eV": 8.47, "50 eV": 11.5, "70 eV": 12.0, "100 eV": 11.6, "200 eV": 9.11, "500 eV": 5.3, "1000 eV": 3.2}, "its_peak": {"eV": 72, "Å²": 12.0}, "BEB_rate_coefficient_for_Maxwellian_electrons_m³_per_s": {"kT = 2 eV": 5e-16, "kT = 3 eV": 3.3e-15, "kT = 5 eV": 1.8e-14, "kT = 10 eV": 8.8e-14}, "agreement": "Its first level, at 8.51 eV, is 1% above ωB97M-V's vertical ionisation energy. Its peak is 11% above that on Hartree–Fock's levels, and its rate at kT = 3 eV is 13% above theirs."}, "in_ωB97M-V": {"dipole_moment_D": 0.08, "mean_polarisability_Å³": 8.42}, "atoms_in_ωB97X-D3(BJ)_Å": "C 0.000 0.000 0.000; C -1.193 0.526 -0.409; C -0.992 1.927 -0.607; C 0.377 2.250 -0.306; C 0.994 1.095 0.064; H 0.204 -1.035 0.240; H -2.121 -0.006 -0.558; H -1.747 2.632 -0.932; H 0.819 3.234 -0.368; H 2.028 0.975 0.357", "run_times": ["ωB97X-D3(BJ) relaxations of a neutral species, with its vibrations, and its single points in four functionals and with spin–orbit coupling, and its ions at that structure, its Hartree–Fock orbitals and its dipole in small fields, in PySCF (10 atoms): 519 s on 4 vCPUs (AMD EPYC).", "ωB97X-D3(BJ) single points of a neutral and its cation, with the neutral's Hartree–Fock orbitals and G0W0 levels, in PySCF (10 atoms): 34 s on 4 vCPUs (AMD EPYC)."]}